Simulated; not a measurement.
{"formula": "Sn3GeO8", "space_group": "Immm", "property": "phonon-limited carrier mobility", "of": {"carriers": "holes"}, "method": {"name": "Iterated Boltzmann equation with all phonons and electron–phonon matrix elements in PBEsol at the structure given, dipoles and quadrupoles included, on bands that our own script fitted to HSE06's, without spin–orbit coupling", "program": "ABINIT 10.8.3, and our DFT code for HSE06's bands", "known_error": "It leaves out defects, dopants, polarons and two-phonon scattering, and in our tests ten mobilities of crystals without oxygen came out 0.7 to 3.2 times those measured, and those of KTaO₃'s and anatase's electrons, which lie in bands of d states, five and eight times."}, "notes": ["The mobility is the ordered model's. Order can split the bands' edges, and scattering by disorder is left out, so the disordered alloy's may be several times lower.", "The conductivity mass is the harmonic mean over three axes.", "The permittivities are PBEsol's, with its gap widened by 1.91 eV, as much as HSE06 widens it between PBEsol's edges. 1/ε∞ − 1/ε₀, together with the polar phonons' energy, sets how strongly those of long wavelength scatter. The polar phonons that scatter most may lie below the highest. At shorter wavelengths the scattering keeps more of PBEsol's own screening.", "Values without an axis are means over directions.", "The acoustic phonons' share is that of the resistivity's mean over directions, on the coarser mesh of wavevectors.", "The remaining notes are on the crystal's structure and ground state.", "The gap of an oxide of Zn, Cd, In or tetravalent Sn in r²SCAN is often half the real one."], "values": {"drift_mobility_300K_cm2_per_V_s": 21, "drift_mobility_by_axis_300K_cm2_per_V_s": {"a": 20, "b": 23, "c": 20}, "weighted_mobility_300K_cm2_per_V_s": 37, "diffusion_coefficient_300K_cm2_per_s": 0.54, "momentum_relaxation_time_300K_fs": 18, "acoustic_branches_share_of_resistance_to_nearest_5_percent": 5, "conductivity_mass_300K_in_electron_masses": 1.5, "conductivity_mass_by_axis_300K_in_electron_masses": {"a": 2.0, "b": 1.3, "c": 1.4}, "density_of_states_mass_of_all_valleys_300K_in_electron_masses": 1.5, "effective_density_of_states_300K_1e19_per_cm3": 4.5, "modelled_seebeck_coefficient_at_1e18_per_cm3_300K_microvolt_per_K": 490, "modelled_highest_power_factor_300K_microwatt_per_cm_K2": 3.9, "electronic_permittivity": 4.1, "static_permittivity": 13.5, "highest_phonon_energy_meV": 98}, "structure": {"cell": {"a": 6.239, "b": 6.609, "c": 6.627}, "sites": [["Sn", "2a", 0, 0, 0], ["Sn", "4f", 0.2494, 0.5, 0], ["Ge", "2b", 0, 0.5, 0.5], ["O", "4g", 0, 0.3028, 0], ["O", "4h", 0, 0.2028, 0.5], ["O", "8m", 0.2675, 0, 0.1874]], "relaxed_in": "r²SCAN", "starting_structure": "an ordered model of a disordered alloy, made by putting other elements into a structure from the Materials Project or the Crystallography Open Database and relaxing it with the learned potential PET-OMat"}, "ground_state": {"method": "r²SCAN", "program": "our DFT code", "energy_above_hull_meV_per_atom": 35, "magnetic_order": "none"}, "notes_on_the_results": {"notes": ["The holes lie in one valley at Γ.", "The Seebeck coefficient and the power factor are from a model with these carriers alone, in which the conductivity is a power of the energy, fitted to the Boltzmann equation's solution. The power factor is the highest within the doping that the model covers, at about 5 × 10¹⁹ per cm³. The model leaves out scattering by dopants, screening by their carriers, and phonon drag. In our tests on 19 samples of seven crystals, within the doping that it covers, the model gave 0.3 to 1.4 times the measured Seebeck coefficients, and typically 0.8 times. It gave 1.2 to 6 times four measured power factors.", "With PBEsol's own bands (conductivity mass 1.5 mₑ) and electronic permittivity (4.8), the mobility would be about the same. With a third as many wavevectors for the carriers, the mobility is 4% higher. That is for the mean. The coarser mesh gives 20 along a, 24 along b and 21 along c."]}, "run_times": {"this_property": ["ABINIT, PBEsol search for band valleys with its ground state (12 atoms): 16 min on 32 vCPUs (AMD EPYC).", "ABINIT, PBEsol DFPT electron–phonon coupling with its ground state and iterative Boltzmann mobilities (12 atoms, 3×3×3 q-mesh, k-meshes up to 22×22×22 near the band edge): 7.3 h on 60 vCPUs (AMD EPYC)."]}}